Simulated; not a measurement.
{"formula": "CoNiZn2", "space_group": "I4/mmm", "property": "plasma frequency and Fermi velocity", "method": {"name": "r²SCAN", "program": "The DFT code and BoltzTraP2 26.3.1", "known_error": "In our tests on 28 metals, its plasma frequencies missed the measured ones by 13% in the median and were mostly too high, most of all in the magnets Fe and FeSn, at 1.7 and 2.6 times the measured."}, "notes": ["BoltzTraP2 interpolated the bands from 495 irreducible k-points. The sums over the Fermi surface are at 300 K, without spin–orbit coupling. The plasma frequency is Drude's, unscreened. All electrons are taken to have one mean free path λ, which isn't calculated. Correlations that make electrons heavier are left out.", "These are the figures of the magnetic order that is given, and can change much with that order.", "The remaining notes are on the crystal's structure and ground state.", "r²SCAN puts the magnetic metals Cr, Fe and Co too low in energy beside many of their compounds, so one that has been made can seem unstable, most of all where that element is among its competing phases.", "r²SCAN can give a metal moments that are too large, or that the real one lacks, and can choose the wrong order."], "caution": "The crystal's structure or ground state is in some doubt; see the notes after the results.", "structure": {"cell": {"a": 3.786, "c": 6.649}, "sites": [["Co", "2a", 0, 0, 0], ["Ni", "2b", 0, 0, 0.5], ["Zn", "4d", 0, 0.5, 0.25]], "relaxed_in": "r²SCAN", "starting_structure": "a calculated one from the Open Quantum Materials Database"}, "values": {"plasma_frequency_eV": 3.87, "rms_fermi_velocity_1e5_m_per_s": 4.18, "resistivity_times_mean_free_path_1e-16_ohm_m2": 15.1, "lowest_plasma_frequency_eV": 3.37, "highest_plasma_frequency_eV": 4.09, "resistivity_times_mean_free_path_along_best_axis_1e-16_ohm_m2": 13.3, "resistivity_times_mean_free_path_along_worst_axis_1e-16_ohm_m2": 20.9}, "ground_state": {"method": "r²SCAN", "program": "dft", "energy_above_hull_meV_per_atom": 60, "magnetic_order": "antiferromagnetic"}, "notes_on_the_results": {"notes": ["The plasma frequency is 4.09 eV in the ab plane and 3.37 along c, with a root mean square of 3.87. On their own k-mesh, these sums have 0.39 states per eV and atom at the Fermi level.", "The resistivity times λ is 13.3 × 10⁻¹⁶ Ω m² in the ab plane and 20.9 along c, with a harmonic mean of 15.1.", "The remaining notes are on the crystal's structure and ground state.", "The crystal's relaxation began in space group Fm-3m with 4 atoms in the primitive cell, and didn't keep that symmetry.", "The pattern of the opposed spins is in doubt, since the order that was lowest in rougher runs seems to lack a change of structure by which the ground state gained."]}, "run_times": {"this_property": ["r²SCAN single point with band energies, 5 runs (8 atoms, 968 k-points, spin-polarised): from 12 s (bands at 84 k-points) to 26 s (bands at 320 k-points) on 16 vCPUs, summing to 90 s.", "BoltzTraP2, band interpolation and Boltzmann transport, 3 runs (8 atoms, 12 bands): from 10 s (84 irreducible k-points) to 13 s (495 irreducible k-points) on 4 vCPUs (AMD EPYC), summing to 33 s.", "Together these used 26 vCPU-minutes."]}}